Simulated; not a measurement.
{"formula": "KSe3", "space_group": "C2", "property": "Seebeck coefficient against doping and temperature", "of": {"carriers": "electrons"}, "method": {"name": "Boltzmann equation at a constant relaxation time, on r²SCAN's bands with spin–orbit coupling and without rVV10", "program": "The DFT code and BoltzTraP2 26.3.1", "known_error": "In our tests on 18 doped crystals with gaps under 1 eV in r²SCAN, it missed 76 measured coefficients by 24 μV/K in the median, and nine in ten by under 100. Our checks add no k-points between the lines that a note describes, so a value can occasionally be off by several times what they show, above all where many bands cross near an edge, as in a supercell."}, "notes": ["Each mass is that of one parabolic band with as many electrons and the same conductivity or Seebeck coefficient. Those are of the electrons alone, and count the undoped crystal's own among them.", "The values without an axis are for grains of all orientations side by side. In so low a symmetry the axes are the conductivity's principal ones, which are found anew at each doping and temperature.", "While one sign of carrier conducts, the coefficient depends on how the relaxation time changes with energy, and not on its length. The second set of values has scattering in proportion to the density of states, which in doped crystals missed measurements by more, nearly always falling short, and sometimes had the wrong sign.", "Doping only moves the Fermi level in the static crystal's bands, which is crude at 10²¹ per cm³. Phonon drag and polarons are left out, and whether the crystal can be so doped or so heated isn't calculated."], "caution": "Some of these results are doubtful; see the notes after them.", "values": {"net_doping_per_cm3": [1e+18, 1e+19, 1e+20, 1e+21], "seebeck_coefficient_microvolt_per_K": {"300 K": [-489, -300, -154, -51], "600 K": [-597, -433, -248, -91], "900 K": [-162, -418, -296, -117]}, "seebeck_coefficient_with_scattering_by_density_of_states_microvolt_per_K": {"300 K": [-387, -197, -58, -22], "600 K": [-478, -318, -142, -35], "900 K": [-32, -303, -204, -58]}, "seebeck_coefficient_by_axis_microvolt_per_K": {"best conducting": {"300 K": [-500, -311, -164, -53], "600 K": [-626, -445, -258, -94], "900 K": [-331, -466, -304, -119]}, "second": {"300 K": [-475, -284, -126, -54], "600 K": [-529, -392, -206, -98], "900 K": [-1, -302, -257, -126]}, "third": {"300 K": [-468, -279, -146, -27], "600 K": [-549, -429, -249, -62], "900 K": [114, -327, -301, -90]}}, "conductivity_over_relaxation_time_1e18_per_ohm_m_s": {"300 K": [0.043, 0.43, 3.8, 29], "600 K": [0.036, 0.35, 3.3, 25], "900 K": [0.16, 0.32, 2.7, 21]}, "conductivity_over_relaxation_time_by_axis_1e18_per_ohm_m_s": {"best conducting": {"300 K": [0.08, 0.79, 7.6, 65], "600 K": [0.073, 0.71, 6.9, 57], "900 K": [0.26, 0.66, 5.8, 48]}, "second": {"300 K": [0.03, 0.3, 2.5, 12], "600 K": [0.021, 0.19, 1.7, 10], "900 K": [0.1, 0.16, 1.2, 9.0]}, "third": {"300 K": [0.02, 0.19, 1.5, 9.4], "600 K": [0.015, 0.14, 1.3, 8.5], "900 K": [0.1, 0.14, 1.1, 7.2]}}, "undoped_seebeck_coefficient_microvolt_per_K": {"300 K": -195, "600 K": -119, "900 K": -85}, "undoped_seebeck_coefficient_with_scattering_by_density_of_states_microvolt_per_K": {"300 K": -281, "600 K": -9, "900 K": 33}, "undoped_seebeck_coefficient_by_axis_microvolt_per_K": {"best conducting": {"300 K": -357, "600 K": -293, "900 K": -246}, "second": {"300 K": -280, "600 K": -54, "900 K": 187}, "third": {"300 K": 284, "600 K": 226, "900 K": 14}}, "undoped_conductivity_over_relaxation_time_1e18_per_ohm_m_s": {"300 K": 7e-06, "600 K": 0.01, "900 K": 0.15}, "undoped_conductivity_over_relaxation_time_by_axis_1e18_per_ohm_m_s": {"best conducting": {"300 K": 1.1e-05, "600 K": 0.016, "900 K": 0.24}, "second": {"300 K": 5.4e-06, "600 K": 0.0075, "900 K": 0.11}, "third": {"300 K": 4.7e-06, "600 K": 0.0069, "900 K": 0.1}}, "undoped_carriers_of_each_sign_per_cm3": {"300 K": 93000000000000.0, "600 K": 1.7e+17, "900 K": 3e+18}, "fermi_level_above_the_conduction_band_bottom_eV": {"300 K": [-0.07, -0.01, 0.07, 0.23], "600 K": [-0.23, -0.11, 0.02, 0.21], "900 K": [-0.32, -0.23, -0.05, 0.18]}, "conductivity_mass_in_electron_masses": {"300 K": [0.65, 0.66, 0.73, 0.98], "600 K": [0.81, 0.82, 0.85, 1.1], "900 K": [1.0, 1.0, 1.0, 1.3]}, "seebeck_mass_in_electron_masses": {"300 K": [0.97, 1.0, 1.4, 1.7], "600 K": [1.4, 1.5, 1.6, 1.6], "900 K": [1.5, 1.5, 1.5, 1.4]}, "highest_power_factor_over_relaxation_time_1e10_W_per_m_K2_s": {"300 K": 12, "600 K": 27, "900 K": 35}, "doping_at_that_power_factor_per_cm3": {"300 K": 4e+20, "600 K": 4e+20, "900 K": 5e+20}, "seebeck_coefficient_at_that_power_factor_microvolt_per_K": {"300 K": -99, "600 K": -151, "900 K": -175}, "with_a_coefficient_of_at_least_100_microvolt_per_K": {"highest_power_factor_over_relaxation_time_1e10_W_per_m_K2_s": {"300 K": 12}, "doping_at_that_power_factor_per_cm3": {"300 K": 3e+20}, "seebeck_coefficient_at_that_power_factor_microvolt_per_K": {"300 K": -100}}, "gap_of_these_bands_eV": 0.63}, "structure": {"cell": {"a": 11.207, "b": 5.376, "c": 8.107, "beta": 95.52}, "sites": [["K", "4c", 0.0728, 0, 0.2547], ["Se", "4c", 0.1349, 0.5089, 0.7045], ["Se", "4c", 0.1113, 0.4958, -0.0078], ["Se", "4c", 0.1966, 0.91, 0.6355]], "relaxed_in": "r²SCAN+rVV10", "starting_structure": "a calculated one from the Materials Project"}, "ground_state": {"method": "r²SCAN+rVV10", "program": "dft", "energy_above_hull_meV_per_atom": 67, "magnetic_order": "none"}, "notes_on_the_results": {"notes": ["The undoped crystal's own electrons and holes change the coefficient by 10 μV/K or more up to 10¹⁸ per cm³ at 600 K and up to 10¹⁹ at 900 K, and the second set's often at heavier doping and lower temperature too. Those values hang on the gap, and on giving electrons and holes the same relaxation time. r²SCAN usually makes a gap too narrow. HSE06 gives these bands a gap of 1.12 eV.", "The bands have a gap of 0.63 eV, against a gap of 0.67 eV without spin–orbit coupling.", "Within 0.3 eV of their bottom, the conduction bands have minima at a point near k = (1, 0.17, −0.5) (2 valleys, in one spin–orbit branch), at a point near k = (1, 0.14, −0.5) (2 valleys, in one spin–orbit branch, 0.05 eV higher) and at Γ (one valley, 0.12 eV higher). Here k is in the reciprocal axes of the conventional cell. Valleys with a barrier of under 15 meV between them count as one. Where the coupling parts the spins, a valley that is named for a point may lie beside it. Where two bands cross, the interpolation can make the crossing look like a valley.", "The sums count the calculated bands' states within 1.2 eV of the band edges, with BoltzTraP2's limit on the Fermi function's argument (fd._FD_XMAX) set to 60. For the second set, our script finds the mean squared velocity at each energy in bins of 0.005 meV, on up to eight randomly shifted k-meshes.", "BoltzTraP2 interpolated the bands from 1,125 k-points that symmetry leaves distinct, and misses further points near the edges by about 1 meV. The crystal's lattice planes lie up to 8.1 Å apart, so each k-point near a band edge was put on a line of 12 across the zone, at right angles to those planes. As a check, the sums were repeated with lines of half as many, and with a Fourier series that is smoother from one line to the next, each time with other random shifts. That changes the given tables of Seebeck coefficients and conductivities by 1% or less, with a coefficient's size taken as at least 86 μV/K and at most 500.", "The undoped values hang on the gap, and the coefficient above all on the assumption that electrons and holes have the same relaxation time. At 900 K the two sets disagree even in its sign, so the bands alone don't settle it. At 300 K they hold only for a perfect crystal, since a real one's defects can outnumber so few carriers.", "The highest power factor is sought among the dopings of 10¹⁷ to 10²¹ per cm³ that give the coefficient the carriers' own sign, and leave the Fermi level within 0.5 eV of the gap. At 300 K its coefficient is under 100 μV/K in size, so the carriers' own conduction of heat would leave a poor thermoelectric.", "The remaining notes are on the crystal's structure and ground state.", "The crystal's relaxation moved far from the starting structure.", "Another structure of this formula, one built by analogy with a form of KS₃, in space group P2_1/c, lies 55 meV per atom below the crystal.", "At its size, the gap in r²SCAN+rVV10 is typically 20 to 40% too narrow, by our tests, and can be under half the real one."]}, "run_times": {"this_property": ["r²SCAN single point, 2 runs (8 atoms): 9 s (50 k-points) and 19 s (180 k-points) on 4 vCPUs (AMD EPYC).", "r²SCAN single point with band energies (8 atoms, 96 k-points, bands at 156 k-points): 16 s on 16 vCPUs (AMD EPYC).", "r²SCAN single point with band energies (8 atoms, 96 k-points, bands at 14 k-points): 18 s on 4 vCPUs (AMD EPYC).", "r²SCAN+SOC single point with band energies, 3 runs (8 atoms, 72 k-points): from 27 s (bands at 53 k-points) to 57 s (bands at 197 k-points) on 16 vCPUs (Intel Xeon), summing to 2.1 min.", "r²SCAN+SOC single point with band energies, 4 runs (8 atoms, 72 k-points): from 79 s (bands at 204 k-points) to 2.4 min (bands at 205 k-points) on 16 vCPUs (Intel Xeon), summing to 8.0 min.", "BoltzTraP2, band interpolation and Boltzmann transport, 3 runs (8 atoms, 14 bands): from 28 s (795 irreducible k-points) to 35 s (1,125 irreducible k-points) on 4 vCPUs (AMD EPYC), summing to 93 s.", "BoltzTraP2, band interpolation and search for valleys (8 atoms, 14 bands, 314 irreducible k-points): 3 s on 4 vCPUs (Intel Xeon).", "Together these used 2.9 vCPU-hours."]}}